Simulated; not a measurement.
{"formula": "(NH4)2S2O5", "space_group": "Pnma", "property": "Bader charges", "method": {"name": "r²SCAN+rVV10, with Bader's analysis of the density", "program": "our DFT code", "known_error": "In our tests on over 100 crystals, our DFT code's and VASP's mean charges of an element differed by 0.01 e in the median, and by about 0.3 e at most, in perchlorates, where our DFT code's match a calculation with all the electrons."}, "notes": ["Sites are numbered by element in the order of the structure's list, and are given only where an element's atoms differ by 0.05 e or more.", "A Bader charge is not an oxidation state: in a salt it's usually smaller, and in an alloy it also counts how the atoms share the space.", "Our own script averages the atoms' charges, and gives any maximum of the density on a bond between two like atoms of a non-metal or metalloid to those atoms.", "The remaining notes are on the crystal's structure and ground state.", "In a crystal of molecules, the gap in r²SCAN+rVV10 was typically 35 to 45% narrower than by G₀W₀ in our tests."], "structure": {"cell": {"a": 7.318, "b": 5.9, "c": 14.353}, "sites": [["N", "4c", 0.1794, 0.25, 0.0044], ["N", "4c", 0.1796, 0.25, 0.3125], ["H", "4c", 0.0927, 0.25, 0.0603], ["H", "4c", 0.2094, 0.25, 0.3829], ["H", "4c", 0.2985, 0.25, 0.2759], ["H", "4c", 0.3103, 0.25, 0.029], ["H", "8d", 0.1549, 0.1091, 0.9647], ["H", "8d", 0.1039, 0.1089, 0.2979], ["S", "4c", 0.1803, 0.25, 0.5915], ["S", "4c", 0.4126, 0.25, 0.6923], ["O", "4c", 0.2746, 0.25, 0.4999], ["O", "8d", -0.009, 0.5389, 0.1601], ["O", "8d", 0.0756, 0.0417, 0.6077]], "relaxed_in": "r²SCAN+rVV10", "starting_structure": "a measured one from the Crystallography Open Database"}, "values": {"mean_charges_e": {"N": -1.14, "H": 0.5, "S": 2.58, "O": -1.38}, "charges_of_unlike_sites_e": {"H1": 0.5, "H2": 0.53, "H3": 0.48, "H4": 0.51, "H5": 0.5, "H6": 0.5, "S1": 3.14, "S2": 2.01}, "mean_basin_volumes_Å3": {"N": 14.1, "H": 2.7, "S": 10.2, "O": 16.9}}, "ground_state": {"method": "r²SCAN+rVV10", "program": "our DFT code", "energy_above_hull_meV_per_atom": 77, "magnetic_order": "none"}, "notes_on_the_results": {"notes": ["The remaining notes are on the crystal's structure and ground state.", "Its volume ends 5% smaller than in the measured structure from which it began. The calculation leaves out thermal and zero-point expansion."]}, "run_times": {"this_property": ["Our DFT code, r²SCAN+rVV10 single point with Bader charges (68 atoms, 60 k-points): 84 s on 16 vCPUs (Intel Xeon)."]}}